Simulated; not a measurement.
{"formula": "Ta4VRu3", "space_group": "Pmmm", "property": "Mössbauer parameters", "of": {"nucleus": "99Ru"}, "method": {"name": "r²SCAN", "program": "dft", "known_error": "In our tests its isomer shifts missed 11 measured ones by 0.06 mm/s on average, of a range of 1.9."}, "notes": ["The parameters are for atoms at rest. Velocities are for the γ ray of 89.4 keV. The coupling is eQVzz, for the excited level's tabulated quadrupole moment Q of +231 mb (Stone, IAEA, INDC(NDS)-0833, 2021). A site's number counts its element's sites in the structure's order.", "The isomer shift is against Ru metal, from the density at the nucleus by a straight line that is fitted to the measured shifts of 11 sites. Four of those are complex ions, which we calculated in salts of our own choice. We haven't compared this nucleus's calculated couplings with measured ones.", "Spin–orbit coupling is left out, which can move the gradients at and beside Ta. In our tests it moved some heavy elements' by next to nothing, and Bi's in Bi₂Se₃ by over half."], "structure": {"cell": {"a": 3.147, "b": 4.461, "c": 8.887}, "sites": [["Ta", "1a", 0, 0, 0], ["Ta", "1c", 0, 0, 0.5], ["Ta", "2r", 0, 0.5, 0.2418], ["V", "1f", 0.5, 0.5, 0], ["Ru", "1h", 0.5, 0.5, 0.5], ["Ru", "2s", 0.5, 0, 0.2544]], "relaxed_in": "r²SCAN", "starting_structure": "a calculated one from the Alexandria database"}, "values": {"sites": {"Ru1": {"isomer_shift_mm_per_s": -0.06, "quadrupole_coupling_mm_per_s": 0.06, "Vzz_1e21_V_per_m2": 0.72, "asymmetry": 0.56, "Vzz_axis": "along a"}, "Ru2": {"isomer_shift_mm_per_s": 0.06, "quadrupole_coupling_mm_per_s": 0.34, "Vzz_1e21_V_per_m2": 4.4, "asymmetry": 0.15, "Vzz_axis": "along a"}}, "mean_isomer_shift_mm_per_s": 0.02}, "ground_state": {"method": "r²SCAN", "program": "dft", "energy_above_hull_meV_per_atom": 19, "magnetic_order": "none"}, "notes_on_the_results": {"notes": ["By Löwdin's projections, Ru1's d orbitals hold 7.34 electrons, and dxy + dx²−y² − (dxz + dyz)/2 − dz² is −0.03, with z along the axis of Vzz; Ru2's d orbitals hold 7.31 electrons, and dxy + dx²−y² − (dxz + dyz)/2 − dz² is +0.01, with z along the axis of Vzz. These counts move charge from anions to cations, so they compare only between sites with like neighbours, and to about 0.03 electron. A positive imbalance makes Vzz more positive, but uneven p orbitals, which aren't counted, often outweigh it.", "The remaining notes are on the crystal's structure and ground state.", "Another structure of this formula, one built by analogy with a form of Ta₄NbRu₃, in space group P4/mmm, lies 14 meV per atom below the crystal."]}, "run_times": {"this_property": ["r²SCAN single point with electric field gradients, 2 runs (8 atoms): 12 s (1,400 k-points) and 24 s (3,136 k-points) on 16 vCPUs (AMD EPYC).", "r²SCAN single point (8 atoms, 704 k-points): 43 s on 4 vCPUs (AMD EPYC).", "Together these used 12 vCPU-minutes."]}}